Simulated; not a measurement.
{"formula": "CaLaMgSn", "space_group": "F-43m", "property": "Bader charges", "method": {"name": "r²SCAN, with Bader's analysis of the density", "program": "our DFT code", "known_error": "In our tests on over 100 crystals, our DFT code's and VASP's mean charges of an element differed by 0.01 e in the median, and by about 0.3 e at most, in perchlorates, where our DFT code's match a calculation with all the electrons."}, "notes": ["A Bader charge is not an oxidation state: in a salt it's usually smaller, and in an alloy it also counts how the atoms share the space.", "Our own script averages the atoms' charges, and gives any maximum of the density on a bond between two like atoms of a non-metal or metalloid to those atoms.", "Electrons between the atoms, as in an electride, count as an atom's unless the density has a maximum there.", "The values leave out spin–orbit coupling."], "values": {"mean_charges_e": {"Ca": 1.27, "La": 0.99, "Mg": -0.22, "Sn": -2.04}, "mean_basin_volumes_Å3": {"Ca": 16.0, "La": 28.8, "Mg": 26.7, "Sn": 46.7}}, "structure": {"cell": {"a": 7.79}, "sites": [["Ca", "4a", 0, 0, 0], ["La", "4b", 0.5, 0.5, 0.5], ["Mg", "4c", 0.25, 0.25, 0.25], ["Sn", "4d", 0.75, 0.75, 0.75]], "relaxed_in": "r²SCAN", "starting_structure": "a calculated one from the Alexandria database"}, "ground_state": {"method": "r²SCAN", "program": "our DFT code", "energy_above_hull_meV_per_atom": 134, "magnetic_order": "none"}, "run_times": {"this_property": ["Our DFT code, r²SCAN single point with Bader charges (4 atoms, 12×12×12 k-mesh): 20 s on 4 vCPUs (Intel Xeon)."]}}